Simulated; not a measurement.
{"title": "Diffusion of N through Ti₃SiC₂, as an interstitial", "series": ["Light impurities in Ti₃SiC₂, between the sites", "N in conducting carbides, between the sites"], "method": "Plane-wave PAW DFT in VASP 6.6.1, in a neutral periodic cell of the ideal crystal, of fixed size, with no spin–orbit coupling. The supercells have no spin, though PBEsol tested the guest's main structures for a moment. The learned potentials PET-OMat-S 1.0 and PET-MAD-S 1.6 proposed structures and shaped the optimiser's steps, and give none of the values. r²SCAN relaxed them with quicker settings: a coarse 2×2×2 k-mesh, a smearing of 0.2 eV, a cutoff of 400 eV, and softer PAW datasets, some with fewer semicore shells. Those also gave the guest's force constants, by central differences with the host held still. Its final energies are single points at 500 eV, with the recommended or harder datasets, on a 5×5×4 mesh in the coarse mesh's density (Harris's energy), extrapolated from a smearing of 0.1 eV to none. For those each structure was given any symmetry that it had within 0.1 Å, and stretched to those datasets' lattice, which was relaxed at 800 eV. r²SCAN+rVV10, PBEsol and RPBE gave single points at those structures on the coarse mesh, stretched to each one's own lattice (for r²SCAN+rVV10 only to first order, by the pressure), and take r²SCAN's correction for the mesh and its force constants. Each relaxed its own gases and elements.", "search": "Between them the potentials found 46 forms and tried 174 paths. r²SCAN's runs on those that could matter numbered 58 for single points, 4 for relaxations and 4 for searches for saddles. Each new saddle that converged was followed down to its ends. Twenty random cases were searched again, harder and from another seed but with the same potentials. They gave no path that was over 0.02 eV (1%) lower. The guest may push out a host atom that stays near, but the crystal has no other defect. In a real film, grain boundaries are often much faster than the lattice.", "definitions": "A migration barrier is the highest saddle of the lowest path found on which the guest can travel without end in those directions, over its lowest form. Directions are on the conventional cell's three axes. The diffusivity is a lone interstitial's, from harmonic transition-state theory for each hop found, summed over the crystal's network of them. It counts only the guest's own vibrations, and leaves out the host's, tunnelling, recrossing, expansion, melting and changes of phase. The theory fails where a barrier is under a few kT, and an error of 0.1 eV is 0.75 decades at 400 °C. The activation energy and D₀ are those of the tangent to ln D against 1/kT. The permeability is the interstitials' steady flux times a film's thickness, with 1 bar of each named gas on one side and no guest on the other. It assumes a dilute solution, surfaces in equilibrium with the gases, and that no compound of the guest forms, so under a reactive gas it's only a coefficient, to be scaled down to the guest's real activity. A relaxation volume is the defect's swelling of the crystal at a fixed shape: the rise in the cell's pressure times its volume, over the bulk modulus for an even scaling of the perfect crystal. A free crystal's can differ much where the crystal is anisotropic or its atoms shift under pressure, and a small one even in sign. The strain energy is roughly what the even swelling would release, and hasn't been taken off.", "known_errors": "The main method was set against measurements of B, C, N or O in compounds: 1 of its activation energies was off by 8% (0.17 eV too high). That had too few cases for a verdict. Any other quantity here is unchecked. In tests, a still finer mesh moved barriers by up to 0.04 eV (3%) in eight cases, harder datasets at 600 eV by up to 0.01 eV (1%) in six, and a self-consistent density by as much in five. The fine mesh's own correction can be 0.2 eV (about 10%), so the path that the coarse one chose may not be quite the lowest. The cell's size wasn't tested. Relaxation volumes come from the coarse mesh, and were up to 12% off for five interstitials, and probably about 20% for copper's vacancy, though one doubtful test gave 50%. A hop that seemed to lie well under the highest had only one single point, which can miss its top.", "doubts": ["Some of these results are doubtful; see the notes after them."], "host": {"name": "Ti₃SiC₂", "structure": "layered MAX phase", "space_group": "P6_3/mmc (194)", "r²SCAN lattice constants, Å": [3.07, 3.07, 17.682], "r²SCAN bulk modulus, under a uniform stretch with no relaxation, GPa": 207, "supercell": "192 sites, about 12 Å or more from their images", "formation energy, eV per atom": {"r²SCAN": -0.96, "r²SCAN+rVV10": -0.98, "PBEsol": -0.92, "RPBE": -0.85}, "r²SCAN mean Bader charges, e": {"Ti": 1.59, "Si": -1.03, "C": -1.88}}, "traps": "In r²SCAN, the C vacancy binds this guest by 3.49 eV. In r²SCAN, the Si vacancy binds this guest by 0.13 eV. In r²SCAN, the Ti vacancy binds this guest by 0.29 eV. That vacancy isn't a plain one: when alone a host atom takes another element's site, and with the guest a host atom takes another element's site. With vacancies in equilibrium, r²SCAN has at most about 10^-5 of the guests as interstitials at 400 °C. So a measured diffusivity would be that much lower, unless the guest moves faster with vacancies, which wasn't calculated. Such traps lower the effective diffusivity, but not the steady permeation by interstitials.", "values": {"migration barrier within the (0 0 1) plane, eV": {"static": {"r²SCAN": 1.96, "r²SCAN+rVV10": 1.94, "PBEsol": 1.81, "RPBE": 1.79}, "with zero-point energies": {"r²SCAN": 1.91, "r²SCAN+rVV10": 1.88, "PBEsol": 1.75, "RPBE": 1.74}}, "migration barrier in all three dimensions, eV": {"static": {"r²SCAN": 5.59, "r²SCAN+rVV10": 5.59, "PBEsol": 5.06, "RPBE": 5.12}, "with zero-point energies": {"r²SCAN": 5.58, "r²SCAN+rVV10": 5.57, "PBEsol": 5.05, "RPBE": 5.11}}, "agreement": "r²SCAN, r²SCAN+rVV10, PBEsol and RPBE put the lowest static barrier from 1.79 to 1.96 eV, a spread of 9% of r²SCAN's value.", "diffusivity in the fastest direction": {"direction, in r²SCAN at 400 °C": "within the (0 0 1) plane", "log₁₀ D, with D in m²/s": {"100 °C": {"r²SCAN": -32.8, "r²SCAN+rVV10": -32.4, "PBEsol": -30.7, "RPBE": -30.5}, "400 °C": {"r²SCAN": -21.1, "r²SCAN+rVV10": -20.9, "PBEsol": -19.9, "RPBE": -19.8}, "800 °C": {"r²SCAN": -15.6, "r²SCAN+rVV10": -15.5, "PBEsol": -14.9, "RPBE": -14.8}}, "activation energy at 400 °C, eV": {"r²SCAN": 1.95, "r²SCAN+rVV10": 1.93, "PBEsol": 1.8, "RPBE": 1.79}, "log₁₀ D₀ at 400 °C, with D₀ in m²/s": {"r²SCAN": -6.4, "r²SCAN+rVV10": -6.5, "PBEsol": -6.4, "RPBE": -6.4}}, "diffusivity in the slowest direction": {"direction, in r²SCAN at 400 °C": "along [0 0 1]", "log₁₀ D, with D in m²/s": {"100 °C": {"r²SCAN": -80.7, "r²SCAN+rVV10": -80.6, "PBEsol": -73.6, "RPBE": -74.4}, "400 °C": {"r²SCAN": -47.0, "r²SCAN+rVV10": -47.0, "PBEsol": -43.1, "RPBE": -43.5}, "800 °C": {"r²SCAN": -31.4, "r²SCAN+rVV10": -31.4, "PBEsol": -29.0, "RPBE": -29.3}}, "activation energy at 400 °C, eV": {"r²SCAN": 5.59, "r²SCAN+rVV10": 5.58, "PBEsol": 5.06, "RPBE": 5.12}, "log₁₀ D₀ at 400 °C, with D₀ in m²/s": {"r²SCAN": -5.2, "r²SCAN+rVV10": -5.2, "PBEsol": -5.2, "RPBE": -5.2}}, "log₁₀ of the permeability in the fastest direction, in atoms m⁻¹ s⁻¹": {"under N₂": {"100 °C": {"r²SCAN": 6.3, "r²SCAN+rVV10": 8.1, "PBEsol": 8.2, "RPBE": 0.6}, "400 °C": {"r²SCAN": 11.5, "r²SCAN+rVV10": 12.5, "PBEsol": 12.5, "RPBE": 8.3}, "800 °C": {"r²SCAN": 14.0, "r²SCAN+rVV10": 14.6, "PBEsol": 14.7, "RPBE": 12.0}}, "under NH₃ and H₂": {"100 °C": {"r²SCAN": 3.1, "r²SCAN+rVV10": 4.8, "PBEsol": 1.7, "RPBE": -0.5}, "400 °C": {"r²SCAN": 12.3, "r²SCAN+rVV10": 13.2, "PBEsol": 11.5, "RPBE": 10.3}, "800 °C": {"r²SCAN": 16.8, "r²SCAN+rVV10": 17.4, "PBEsol": 16.3, "RPBE": 15.5}}}}, "the lowest form, in r²SCAN": {"form": "The guest is on a site of C, 0.03 Å from its centre. An atom of C (3.6 Å from the guest) lies off the sites, or shares one.", "guest's nearest atoms' distances, Å": {"Ti": [2.08, 2.08, 2.09, 2.17, 2.19, 2.19]}, "guest's Bader charge, e": -1.77, "guest's Bader volume, Å³": 11.5, "quanta of the guest's vibrations, meV": [61, 67, 68], "relaxation volume, Å³": 5.0, "strain energy of the fixed cell, eV": 0.01, "atoms around the guest (x y z from it, Å)": "Ti -1.53 0.88 -1.11; Ti 1.53 0.89 -1.10; Ti -0.01 -1.77 -1.10; Ti 1.52 -0.88 1.27; Ti -1.55 -0.88 1.27; Ti -0.01 1.79 1.27; C 3.05 0.01 0.00; C 1.52 -2.64 0.00; C -1.55 -2.65 -0.01; C 1.52 2.66 -0.01; C -3.09 0.00 -0.02; C -1.55 2.68 -0.02; C 1.51 0.90 2.55; C -0.02 -1.76 2.55; C -1.55 0.89 2.54"}, "the highest saddle for travel within the (0 0 1) plane, in r²SCAN": {"on a hop in which": "the guest moves 1.83 Å", "form": "The guest lies 1.65 Å from the nearest site, which is one of Si.", "guest's nearest atoms' distances, Å": {"Si": [1.85, 1.85, 2.16]}, "guest's Bader charge, e": -2.11, "guest's Bader volume, Å³": 12.9, "quanta of the guest's vibrations across the path, meV": [21, 67], "relaxation volume, Å³": 2.4, "strain energy of the fixed cell, eV": 0.0, "atoms around the guest (x y z from it, Å)": "Si 1.35 -1.25 0.00; Si -0.41 1.80 0.00; Si -1.87 -1.08 0.00; Ti 1.27 0.73 1.96; Ti 1.27 0.73 -1.96; Ti -0.25 -1.93 2.04; Ti -1.79 0.75 2.04; Ti -0.25 -1.93 -2.04; Ti -1.79 0.75 -2.04; C -0.25 -0.15 3.12; C -0.25 -0.15 -3.12; Si 2.98 1.72 0.00"}, "path": {"about": "These hops can be repeated without end, with any steps between forms that differ by under 0.35 Å, which are taken to have no barrier and aren't listed. Energies here are r²SCAN's with the quicker settings, which can be 0.1 eV or more off, over form A, which is the lowest. A form with no energy wasn't fully relaxed in DFT, and its shape may be a learned potential's. A is in none of these hops, so the barrier includes their forms' height over it, and reaching them from A may cost more.", "forms": {"A": {"energy, eV": 0.0, "form": "The guest is on a site of C, 0.03 Å from its centre. An atom of C (3.6 Å from the guest) lies off the sites, or shares one.", "guest's nearest atoms' distances, Å": {"Ti": [2.08, 2.08, 2.09, 2.17, 2.19, 2.19]}}, "B": {"energy, eV": 0.05, "form": "The guest lies 1.77 Å from the nearest site, which is one of Si.", "guest's nearest atoms' distances, Å": {"Si": [1.85, 1.85, 1.85], "Ti": [2.06, 2.06]}}, "C": {"energy, eV": 1.9, "form": "The guest lies 1.83 Å from the nearest site, which is one of Si.", "guest's nearest atoms' distances, Å": {"Si": [1.9, 1.9, 1.9], "Ti": [2.36, 2.36, 2.36]}}}, "hops": [{"from": "B", "to": "C", "in which": "the guest moves 1.83 Å", "top, eV": 1.98}, {"from": "C", "to": "B", "in which": "the guest moves 1.83 Å", "top, eV": 1.98}]}, "notes_on_the_results": {"doubts": ["In the lowest interstitial at least one of the host's atoms has left its own site, which may take a high barrier. The values assume that such an atom stays near, though it may go off altogether and leave the guest with a vacancy. By the quicker settings, the guest in the undisturbed crystal lies about 0.1 eV higher, and would have a higher solution energy, a stronger binding to vacancies and perhaps a lower barrier, by up to that much.", "The hop that limits travel in all three dimensions has no final energy, so that barrier is rougher.", "The barrier of a further direction rests on a hop that DFT checked only by single points, as no descent from a saddle confirmed it. Without that hop the quicker settings give 6.94 eV, in place of 5.61."]}, "run_times": ["a perfect crystal, relaxed in r²SCAN in VASP, 5 runs (2 to 12 atoms): 68 to 1,081 s each on 32 vCPUs (AMD EPYC, Intel Xeon).", "a perfect crystal, relaxed in PBEsol in VASP, 4 runs (2 to 12 atoms): 35 to 332 s each on 32 vCPUs (AMD EPYC).", "a perfect crystal, relaxed in RPBE in VASP, 4 runs (2 to 12 atoms): 33 to 594 s each on 32 vCPUs (AMD EPYC, Intel Xeon).", "a perfect crystal, relaxed in r²SCAN+rVV10 in VASP, 4 runs (2 to 12 atoms): 68 to 914 s each on 32 vCPUs (AMD EPYC).", "a reference gas, relaxed in r²SCAN in VASP, with its vibrations, 3 runs (2 to 4 atoms): 197 to 542 s each on 16 vCPUs (AMD EPYC).", "a reference gas, relaxed in PBEsol in VASP, with its vibrations, 3 runs (2 to 4 atoms): 131 to 211 s each on 16 vCPUs (AMD EPYC).", "a reference gas, relaxed in RPBE in VASP, with its vibrations, 3 runs (2 to 4 atoms): 90 to 210 s each on 16 vCPUs (AMD EPYC).", "a reference gas, relaxed in r²SCAN+rVV10 in VASP, with its vibrations, 3 runs (2 to 4 atoms): 550 to 1,448 s each on 16 vCPUs (AMD EPYC).", "single points in r²SCAN and r²SCAN+rVV10 in VASP, with Bader charges by critic2, and r²SCAN's levels on the fine mesh, 5 runs (192 to 193 atoms): 6,792 to 16,004 s each on 32 vCPUs (AMD EPYC, Intel Xeon).", "a PBEsol single point in VASP, on the coarse mesh, 5 runs (192 to 193 atoms): 1,819 to 4,382 s each on 16 vCPUs (AMD EPYC).", "a RPBE single point in VASP, on the coarse mesh, 5 runs (192 to 193 atoms): 2,583 to 5,574 s each on 16 vCPUs (AMD EPYC, Intel Xeon).", "a search for forms and paths with the learned potential PET-OMat-S 1.0, which only proposes structures (193 atoms): 1,689 s on 8 vCPUs (Intel Xeon).", "a search for forms and paths with the learned potential PET-MAD-S 1.6, which only proposes structures (193 atoms): 4,040 s on 8 vCPUs (Intel Xeon).", "the choice of the next runs, with any further paths from the learned potential PET-OMat-S 1.0, 10 runs: 3 to 363 s each on 4 vCPUs (AMD EPYC, Intel Xeon).", "a r²SCAN single point in VASP, to screen a proposed structure, 58 runs (193 atoms): 1,439 to 5,524 s each on 16 vCPUs (AMD EPYC, Intel Xeon).", "a r²SCAN relaxation in VASP, with the guest's force constants, 4 runs (193 atoms): 3,822 to 12,310 s each on 32 vCPUs (AMD EPYC, Intel Xeon).", "a r²SCAN search for a saddle in VASP, with the guest's force constants and a descent to its ends, 4 runs (193 atoms): 14,895 to 28,676 s each on 32 vCPUs (AMD EPYC, Intel Xeon).", "the choice of the next runs, with any further paths from the learned potential PET-OMat-S 1.0, 4 runs: 2 to 626 s each on 16 vCPUs (AMD EPYC 9755, Intel Xeon 6975P-C).", "a learned potential's force constants, which shape the optimiser's steps (193 atoms): 74 s on 16 vCPUs (Intel Xeon 6975P-C).", "PBEsol single points in VASP, with and without spin, 2 runs (193 atoms): 5,616 to 10,320 s each on 16 vCPUs (AMD EPYC)."]}